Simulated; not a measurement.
{"formula": "Sc4OsGa3", "space_group": "P4/mmm", "property": "relaxed structure and formation energy", "method": {"name": "r²SCAN", "program": "dft", "known_error": "On alloys and other crystals with few anions or none in our tests, it missed measured formation enthalpies by 0.05 eV per atom and volumes by 1.5% on average. Its competing phases and elements may have used any of our builds. Put on one zero, their energies agreed within 0.13 meV per atom in nine of ten, but about one magnetic run in fifty ended in another state."}, "notes": ["A learned potential took the relaxation's first steps, and DFT finished it. No distortion of lower symmetry was looked for, except any that an order of spins or orbitals brings, so the crystal may be unstable against one.", "The values with spin–orbit coupling rest on a further run, with no atom moved. All the others leave it out.", "The hull is built from a list of measured and predicted phases of these elements, in the same method. Most of those were relaxed by a learned potential and then loosely by DFT, which in a few left the potential's cell as it was.", "In our tests the cohesive energies of 22 transition metals missed by 0.4 eV per atom on average, and a compound carries its elements' errors in proportion.", "The states at the Fermi level are averaged over about 0.1 eV.", "A label such as Sc1 counts that element's sites, in the structure's order.", "The formation energy is relative to hcp Sc (ferromagnetic in r²SCAN, unlike the real metal; the moments lower that metal by about 40 meV per Sc atom), hcp Os and α-Ga.", "Our list of phases has no other structure of this formula, so none was compared."], "values": {"formation_energy_eV_per_atom": -0.656, "energy_above_hull_meV_per_atom": 10, "cohesive_energy_eV_per_atom": 4.75, "band_gap_eV": 0.0, "states_at_fermi_level_per_eV_per_atom": 0.33, "unenhanced_sommerfeld_coefficient_mJ_per_K2_per_mol_of_atoms": 0.78, "density_g_per_cm3": 6.64, "volume_Å3_per_atom": 18.11, "magnetic_order": "none", "formation_energy_with_spin_orbit_eV_per_atom": -0.652, "band_gap_with_spin_orbit_eV": 0.0, "states_at_fermi_level_with_spin_orbit_per_eV_per_atom": 0.34, "dimensions_of_bonding": 3, "is_polar": false, "nearest_neighbours_Å": {"Sc–Os": 2.77, "Sc–Ga": 2.87}, "neighbours": {"Sc1": "4 Os at 2.77 Å, 4 Ga at 2.87 Å and 6 Sc (1 at 3.01, 4 at 3.30 and 1 at 3.42 Å)", "Sc2": "8 Ga at 2.91 Å and 6 Sc (4 at 3.30, 1 at 3.42 and 1 at 3.49 Å)", "Os": "8 Sc at 2.77 Å and 2 Ga at 3.19 Å", "Ga1": "8 Sc at 2.91 Å and 4 Ga at 3.30 Å", "Ga2": "8 Sc (4 at 2.87 and 4 at 2.91 Å), 1 Os at 3.19 Å and 4 Ga at 3.30 Å"}, "shortest_distances_of_other_pairs_Å": {"Os–Os": 3.3}, "lowest_mixture_of_other_formulas": [{"formula": "Sc3OsGa2", "space_group": "P4/mmm", "share_of_atoms": 0.75, "formation_energy_eV_per_atom": -0.661, "structure_is_from": "OQMD"}, {"formula": "ScGa", "space_group": "Cmcm", "share_of_atoms": 0.25, "formation_energy_eV_per_atom": -0.683, "structure_is_from": "the Materials Project"}], "energy_above_that_mixture_meV_per_atom": 10}, "structure": {"cell": {"a": 3.296, "c": 13.341}, "sites": [["Sc", "2g", 0, 0, 0.1129], ["Sc", "2g", 0, 0, 0.3692], ["Os", "1c", 0.5, 0.5, 0], ["Ga", "1d", 0.5, 0.5, 0.5], ["Ga", "2h", 0.5, 0.5, 0.2388]], "relaxed_in": "r²SCAN", "before_relaxation": {"source": "a calculated one from the Alexandria database", "space_group": "P4/mmm", "cell": {"a": 3.299, "c": 13.49}, "sites": [["Sc", "2g", 0, 0, 0.1129], ["Sc", "2g", 0, 0, 0.3693], ["Os", "1c", 0.5, 0.5, 0], ["Ga", "1d", 0.5, 0.5, 0.5], ["Ga", "2h", 0.5, 0.5, 0.2397]]}}, "notes_on_the_results": {"notes": ["The relaxed crystal is itself among the listed phases, one from Alexandria.", "No lower state came from starting with parallel or opposed spins. The first, coarse run had moments, which died in the relaxation."]}, "run_times": {"relaxation_and_ground_state": ["The learned potential PET-MAD, first guess at the structure, which DFT may not use (8 atoms): 9 s on 4 vCPUs (AMD EPYC).", "r²SCAN single point, 10 runs: from 12 s (8 atoms, 256 k-points, light settings) to 47 s (16 atoms, 128 k-points, spin-polarised, light settings) on 4 vCPUs (Intel Xeon), summing to 4.6 min.", "r²SCAN single point (16 atoms, 128 k-points, spin-polarised, light settings): 18 s on 16 vCPUs (Intel Xeon).", "r²SCAN relaxation, 2 runs (8 atoms, 256 k-points, spin-polarised, 5 steps): 12 to 14 s each on 16 vCPUs (Intel Xeon).", "r²SCAN single point with band energies (8 atoms, 288 k-points, bands at 169 k-points): 30 s on 4 vCPUs (Intel Xeon).", "r²SCAN single point with density of states (8 atoms, 243 k-points, 1,944-point k-mesh for the density of states): 25 s on 4 vCPUs (Intel Xeon).", "r²SCAN+SOC single point with density of states (8 atoms, 243 k-points, 1,944-point k-mesh for the density of states): 27 s on 16 vCPUs (Intel Xeon).", "Together these used 42 vCPU-minutes."]}}